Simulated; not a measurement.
{"formula": "Zn2TaN3", "space_group": "Cmc2_1", "property": "band gap under pressure", "method": {"name": "r²SCAN, from cells of slightly less and more volume with the shape and atoms relaxed, at 0 K", "program": "dft", "known_error": "In our tests of r²SCAN on nine mostly stiff crystals without moments, the gap's dE/d ln V was on average 1.0 eV from the measured one and its dE/dP 7 meV per GPa, though a soft crystal's error per GPa can be many times that."}, "notes": ["The slopes leave out spin–orbit coupling, which can change them.", "The remaining notes are on the crystal's structure and ground state.", "The gap in r²SCAN is typically 20 to 30% too narrow, by our tests."], "structure": {"cell": {"a": 9.797, "b": 5.733, "c": 5.377}, "sites": [["Zn", "8b", 0.172, 0.1617, 0], ["Ta", "4a", 0, 0.3299, 0.4903], ["N", "4a", 0, 0.3462, 0.8588], ["N", "8b", 0.1596, 0.1699, 0.3776]], "relaxed_in": "r²SCAN", "starting_structure": "a calculated one from the Materials Project"}, "values": {"gap_slope_with_pressure_meV_per_GPa": -10.1, "gap_slope_with_log_volume_eV": 1.59, "least_direct_gap_slope_with_log_volume_eV": 1.56, "hydrostatic_bulk_modulus_GPa": 157}, "ground_state": {"method": "r²SCAN", "program": "dft", "energy_above_hull_meV_per_atom": 0, "band_gap_eV": 2.66, "band_gap_with_spin_orbit_eV": 2.63, "magnetic_order": "none"}, "notes_on_the_results": {"notes": ["With 2% less and more volume (steps of 0.02 in ln V), and the shape and atoms relaxed, the pressure changes by +3.28 and −2.99 GPa, which is a bulk modulus of 157 GPa. Each 1% of volume changes a by 0.39%, b by 0.32% and c by 0.29%.", "The r²SCAN gap changes by −31 meV when squeezed and by +32 meV when stretched, so dE/d ln V is 1.59 eV and dE/dP is −10.1 meV per GPa.", "The least direct gap changes by −30 meV when squeezed and by +32 meV when stretched, so its dE/d ln V is 1.56 eV and its dE/dP is −9.9 meV per GPa."]}, "run_times": {"this_property": ["r²SCAN relaxation in a fixed cell, 6 runs (12 atoms, 256 k-points): from 14 s (3 steps) to 46 s (6 steps) on 16 vCPUs, summing to 3.0 min.", "r²SCAN single point with band energies, 3 runs (12 atoms, 72 k-points, bands at 52 k-points): 9 to 11 s each on 4 vCPUs (AMD EPYC), summing to 30 s.", "Together these used 49 vCPU-minutes."]}}